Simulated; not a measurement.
{"formula": "Cu2SnS3", "space_group": "Cc", "property": "relaxed structure and ground state", "method": {"name": "PBEsol", "program": "dft", "in_general": "The crystal is relaxed with density functional theory in a plane-wave PAW code, using PBEsol, a GGA functional, with spin. DFT starts from a learned potential's guess (PET-MAD or PET-OMat) where that lies near the starting structure, and from the starting structure too where the guess goes far. A few collinear magnetic orders are tried wherever a moment survives, and the relaxation keeps the starting symmetry unless such an order lowers it. All this is at 0 K, for perfectly ordered crystals, without zero-point energy, spin–orbit coupling, a Hubbard U or long-range dispersion forces."}, "structure": {"cell": {"a": 6.592, "b": 11.413, "c": 6.615, "beta": 109.68}, "sites": [["Cu", "4a", 0, 0.0814, 0], ["Cu", "4a", 0.0095, 0.2482, 0.4996], ["Sn", "4a", 0.0205, 0.407, 0.0175], ["S", "4a", 0.3677, 0.0927, 0.1141], ["S", "4a", 0.3738, 0.2631, 0.6367], ["S", "4a", 0.4102, 0.4154, 0.1368]], "relaxed_in": "PBEsol", "starting_structure": "a measured one from the Crystallography Open Database", "before_relaxation": {"space_group": "Cc", "cell": {"a": 6.656, "b": 11.525, "c": 6.658, "beta": 109.51}, "sites": [["Cu", "4a", 0, 0.0832, 0], ["Cu", "4a", 0.0045, 0.2475, 0.4996], ["Sn", "4a", 0.007, 0.4147, 0.0023], ["S", "4a", 0.3563, 0.0905, 0.0967], ["S", "4a", 0.3751, 0.2679, 0.6327], ["S", "4a", 0.4043, 0.4104, 0.1094]]}}, "values": {"volume_Å3_per_atom": 19.53, "density_g_per_cm3": 4.85, "formation_energy_eV_per_atom": -0.358, "band_gap_eV": 0.0, "magnetic_order": "none"}, "measured": ["Measured at an unlisted temperature: a = 6.656 Å, b = 11.525 Å, c = 6.658 Å and β = 109.51° (Kumar et al., Journal of Materials Chemistry A, 2021; COD 7246217). The relaxed volume is 2.7% smaller. In the measured cell, the relaxed fractional coordinates put every atom within 0.13 Å of its measured place."], "notes_on_the_results": {"notes": ["Relaxed Cu₂SnS₃: space group Cc, 12 atoms in the primitive cell, 19.53 Å³ per atom, 4.85 g/cm³", "Neighbours: Cu1 has 4 S (1 at 2.26, 2 at 2.27 and 1 at 2.29 Å) [CuS₄ tetrahedron, angles 103 to 115°]. Cu2 has 4 S (3 at 2.27 and 1 at 2.28 Å) [CuS₄ tetrahedron, angles 108 to 114°]. Sn has 4 S (2 at 2.42, 1 at 2.51 and 1 at 2.52 Å) [SnS₄ tetrahedron, angles 102 to 115°]. S1 has 2 Cu at 2.28 and 2.29 Å and 2 Sn at 2.51 and 2.52 Å. S2 has 3 Cu at 2.27 Å and 1 Sn at 2.42 Å. S3 has 3 Cu (1 at 2.26 and 2 at 2.27 Å) and 1 Sn at 2.42 Å. The shortest Cu–Sn distance is 3.66 Å, Cu–Cu 3.76 Å and Sn–Sn 3.93 Å.", "Formation energy: −0.358 eV per atom, from fcc Cu (space group Fm-3m), white Sn (space group I4_1/amd; PBEsol puts this form 26 meV per atom lower than grey Sn) and orthorhombic S₈ (space group Fddd).", "Magnetism: no moments. No lower state came from starting with parallel spins.", "Band gap (PBEsol): none, or under 0.05 eV, as the valence and conduction bands touch or nearly do. They are at most 0.02 eV apart, and the search goes no further. The density of states at the Fermi level, averaged over about 0.1 eV, is under 0.02 per eV per atom."]}, "run_times": {"this_calculation": ["PBEsol single point, 4 runs (12 atoms): from 10 s (36 k-points, spin-polarised) to 20 s (135 k-points, spin-polarised, light settings) on 4 vCPUs (AMD EPYC), summing to 60 s.", "PBEsol single point (12 atoms, 448 k-points): 45 s on 16 vCPUs (Intel Xeon).", "PBEsol relaxation (12 atoms, 180 k-points, 6 steps): 19 s on 16 vCPUs (AMD EPYC).", "PBEsol single point with band energies (12 atoms, 192 k-points, bands at 277 k-points): 19 s on 16 vCPUs (AMD EPYC).", "PBEsol single point with band energies, 2 runs (12 atoms, 192 k-points): 18 s (bands at 26 k-points) and 20 s (bands at 24 k-points) on 4 vCPUs (AMD EPYC).", "Together these used 29 vCPU-minutes."]}}